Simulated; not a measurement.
{"formula": "HfZr2NiAg2Al3", "space_group": "Amm2", "property": "relaxed structure and formation energy", "method": {"name": "r²SCAN", "program": "dft", "known_error": "On alloys and other crystals with few anions or none in our tests, it missed measured formation enthalpies by 0.05 eV per atom and volumes by 1.5% on average. Its competing phases and elements may have used any of our builds. Put on one zero, their energies agreed within 0.13 meV per atom in nine of ten, but about one magnetic run in fifty ended in another state."}, "notes": ["A learned potential took the relaxation's first steps, and DFT finished it. No distortion of lower symmetry was looked for, except any that an order of spins or orbitals brings, so the crystal may be unstable against one.", "The values with spin–orbit coupling rest on a further run, with no atom moved. All the others leave it out.", "The hull is built from a list of measured and predicted phases of these elements, in the same method. Most of those were relaxed by a learned potential and then loosely by DFT, which in a few left the potential's cell as it was.", "In our tests the cohesive energies of 22 transition metals missed by 0.4 eV per atom on average, and a compound carries its elements' errors in proportion.", "The states at the Fermi level are averaged over about 0.1 eV.", "A label such as Al1 counts that element's sites, in the structure's order.", "The formation energy is relative to hcp Hf, ω-Zr (lower in r²SCAN than its usual form), ferromagnetic fcc Ni, fcc Ag and fcc Al.", "Our list of phases has no other structure of this formula, so none was compared."], "structure": {"cell": {"a": 4.087, "b": 11.522, "c": 6.729}, "sites": [["Hf", "2a", 0, 0, 0], ["Zr", "4d", 0, 0.1975, 0.41], ["Ni", "2a", 0, 0, 0.6129], ["Ag", "4e", 0.5, 0.1644, 0.1067], ["Al", "2b", 0.5, 0, 0.375], ["Al", "4e", 0.5, 0.1181, 0.725]], "relaxed_in": "r²SCAN", "before_relaxation": {"source": "a calculated one from the Open Quantum Materials Database", "space_group": "Amm2", "cell": {"a": 4.107, "b": 11.586, "c": 6.784}, "sites": [["Hf", "2a", 0, 0, 0], ["Zr", "4d", 0, 0.1968, 0.4114], ["Ni", "2a", 0, 0, 0.6154], ["Ag", "4e", 0.5, 0.1638, 0.1073], ["Al", "2b", 0.5, 0, 0.3758], ["Al", "4e", 0.5, 0.1189, 0.7261]]}}, "values": {"formation_energy_eV_per_atom": -0.4, "energy_above_hull_meV_per_atom": 70, "cohesive_energy_eV_per_atom": 4.72, "band_gap_eV": 0.0, "states_at_fermi_level_per_eV_per_atom": 0.42, "unenhanced_sommerfeld_coefficient_mJ_per_K2_per_mol_of_atoms": 0.98, "density_g_per_cm3": 7.51, "volume_Å3_per_atom": 17.6, "magnetic_order": "none", "formation_energy_with_spin_orbit_eV_per_atom": -0.403, "band_gap_with_spin_orbit_eV": 0.0, "states_at_fermi_level_with_spin_orbit_per_eV_per_atom": 0.43, "dimensions_of_bonding": 3, "is_polar": true, "nearest_neighbours_Å": {"Ni–Al": 2.57, "Hf–Ni": 2.6, "Ag–Al": 2.62, "Zr–Ni": 2.65}, "neighbours": {"Hf": "1 Ni at 2.60 Å, 4 Ag at 2.88 Å, 6 Al (4 at 3.07 and 2 at 3.25 Å) and 4 Zr (2 at 3.54 and 2 at 3.58 Å)", "Zr": "1 Ni at 2.65 Å, 4 Ag at 2.91 Å, 6 Al (2 at 3.07, 2 at 3.08 and 2 at 3.20 Å), 2 Hf at 3.54 and 3.58 Å and 2 Zr at 3.58 Å", "Ni": "6 Al (4 at 2.57 and 2 at 2.60 Å), 1 Hf at 2.60 Å and 2 Zr at 2.65 Å", "Ag": "3 Al (2 at 2.62 and 1 at 2.63 Å), 2 Hf at 2.88 Å and 4 Zr at 2.91 Å", "Al1": "2 Ni at 2.60 Å, 2 Ag at 2.62 Å, 2 Al at 2.72 Å, 4 Zr at 3.07 Å and 2 Hf at 3.25 Å", "Al2": "2 Ni at 2.57 Å, 2 Ag at 2.62 and 2.63 Å, 2 Al at 2.72 Å, 2 Hf at 3.07 Å and 4 Zr (2 at 3.08 and 2 at 3.20 Å)"}, "shortest_distances_of_other_pairs_Å": {"Ag–Ag": 3.79}, "lowest_mixture_of_other_formulas": [{"formula": "HfNiAl", "space_group": "P-62m", "share_of_atoms": 0.333, "formation_energy_eV_per_atom": -0.674, "structure_is_from": "the Materials Project"}, {"formula": "Zr4Al3", "space_group": "P6/mmm", "share_of_atoms": 0.259, "formation_energy_eV_per_atom": -0.512, "structure_is_from": "the Materials Project"}, {"formula": "Zr2AgAl3", "space_group": "P6_3/mmc", "share_of_atoms": 0.222, "formation_energy_eV_per_atom": -0.51, "structure_is_from": "our own calculations"}, {"formula": "Ag", "share_of_atoms": 0.185}], "energy_above_that_mixture_meV_per_atom": 70}, "notes_on_the_results": {"notes": ["No lower state came from starting with parallel or opposed spins."]}, "run_times": {"relaxation_and_ground_state": ["The learned potential PET-OMat, first guess at the structure, which DFT may not use (9 atoms): 8 s on 4 vCPUs (AMD EPYC).", "r²SCAN single point, 7 runs (9 atoms): from 13 s (256 k-points, light settings) to 32 s (540 k-points) on 4 vCPUs, summing to 2.5 min.", "r²SCAN single point, 5 runs (spin-polarised, light settings): from 9 s (9 atoms, 224 k-points) to 21 s (18 atoms, 128 k-points) on 16 vCPUs (AMD EPYC), summing to 82 s.", "r²SCAN relaxation (9 atoms, 224 k-points, 7 steps): 15 s on 16 vCPUs (AMD EPYC).", "r²SCAN single point with band energies (9 atoms, 288 k-points, bands at 246 k-points): 16 s on 16 vCPUs (Intel Xeon).", "r²SCAN single point with density of states (9 atoms, 147 k-points, 1,176-point k-mesh for the density of states): 19 s on 16 vCPUs (AMD EPYC).", "r²SCAN+SOC single point with density of states (9 atoms, 147 k-points, 1,176-point k-mesh for the density of states): 44 s on 16 vCPUs (Intel Xeon).", "Together these used 58 vCPU-minutes."]}}